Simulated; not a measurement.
{"formula": "CaBi2O4", "space_group": "C2/c", "property": "point defect", "of": {"defect": "Sn on Bi's site", "site": ["Bi", "8f", 0.0844, 0.26, 0.9888]}, "method": {"name": "r²SCAN supercell at one k-point, searched from several starting structures in PBEsol, corrected for its size, and set against HSE06's band edges", "program": "VASP 6.6.1, with our DFT code for the band edges and the permittivity, and pydefect 0.10.1 for the correction", "known_error": "Twenty donors' levels were 0.15 eV from measured ones on average, but the seven deeper than 0.1 eV were 0.4 off and the worst 1.4, and localised holes were up to 0.8 eV too deep; formation energies were 0.5 eV off for Schottky and Frenkel pairs, nearly all in halides, and a like calculation of neutral oxygen vacancies was 0.8 eV off."}, "notes": ["The remaining notes are on the crystal's structure and ground state.", "With spin–orbit coupling a gap in r²SCAN is usually too narrow, so it needn't be nearer the real one than the gap without."], "caution": "Some of these results are doubtful; see the notes after them.", "structure": {"cell": {"a": 16.814, "b": 11.64, "c": 12.342, "beta": 125.02}, "sites": [["Ca", "8f", 0.0469, 0.1007, 0.4188], ["Ca", "8f", 0.2066, 0.2129, 0.3365], ["Bi", "8f", 0.0624, 0.4065, 0.4395], ["Bi", "8f", 0.0844, 0.26, 0.9888], ["Bi", "8f", 0.1472, 0.0976, 0.7683], ["Bi", "8f", 0.1911, 0.4618, 0.7844], ["O", "8f", 0.004, 0.1069, 0.9242], ["O", "8f", 0.0597, 0.3657, 0.6054], ["O", "8f", 0.0644, 0.2834, 0.1392], ["O", "8f", 0.1019, 0.062, 0.2844], ["O", "8f", 0.1452, 0.2722, 0.4532], ["O", "8f", 0.1873, 0.0826, 0.6356], ["O", "8f", 0.2002, 0.4899, 0.6216], ["O", "8f", 0.2239, 0.1844, 0.1595]], "relaxed_in": "r²SCAN", "starting_structure": "a calculated one from the Materials Project"}, "values": {"host_band_gap_eV": 3.67, "stable_charges": [1, 0, -1], "transition_levels": [{"charges": "+1/0", "above_valence_band_eV": null, "below_conduction_band_eV": null}, {"charges": "0/-1", "above_valence_band_eV": 1.81, "below_conduction_band_eV": 1.86, "kind": "hole localised at the defect"}], "formation_energy_with_fermi_level_at_valence_band_top_eV": {"+1": 0.18, "0": 1.75, "-1": 3.56}, "formation_energy_with_fermi_level_in_mid_gap_eV": 1.73, "growth_for_these_energies": {"favours_the_defect": "most", "chemical_potentials_from_elements_at_0_K_eV": {"Sn": -1.51, "Bi": 0.0}, "in_equilibrium_with": ["elemental Bi", "solid Bi₂O₃ from the Materials Project", "solid CaSnO₃ from the Materials Project"]}, "unpaired_electrons": {"+1": 0, "0": 1, "-1": 0}}, "ground_state": {"method": "r²SCAN", "program": "our DFT code", "energy_above_hull_meV_per_atom": 0, "magnetic_order": "none"}, "notes_on_the_results": {"notes": ["Charges from +1 to −1 were calculated, in a supercell of 56 atoms whose images lie 10.2 Å apart. There, at one mean-value k-point, away from Γ, VASP relaxed nine defect structures with PBEsol, and then, with r²SCAN, the best at each charge that the defect held. A relaxation stops, often at its first step in the second functional, once it is predicted to gain under 4 meV more in the first or 8 meV in the second, and that gain is counted. One that runs out of steps may have up to 50 meV left. The size correction (after Kumagai and Oba) uses a static permittivity of 8 to 23 by axis. Of three sites it is on the one that is lowest at a charge of −1, by 0.04 and 0.24 eV in PBEsol. Its other charges were started only there, and on another site its levels may differ. Of the four sites that Bi has, only three were calculated.", "Aligned by the mean electrostatic potential, HSE06's valence-band top lies 0.49 eV below r²SCAN's, and its conduction-band bottom 0.18 eV above r²SCAN's, whose gap is 2.99 eV with the supercell's settings. These values leave out spin–orbit coupling, which narrows the ground state's gap by 0.12 eV. Unless it is said below, a deep level stays put while those edges move, so its depth changes by that edge's shift.", "The level (+1/0) isn't settled, since if the localised hole comes out too deep, it comes out too near the valence band. The crossing (+1/−1) doesn't depend on that, and lies 1.69 eV above the valence-band top. At the level (0/−1) the hole is localised on a single Sn (one with 4 O neighbours). Its energy is taken from the orbital that it empties, in the distorted cell with that orbital filled, since r²SCAN would spread it out, and moves with the valence-band top from r²SCAN to HSE06. In our tests holes that spread this far over their neighbours came out 0.2 to 0.3 eV too deep in a cell of the usual size.", "At a charge of −1, it has 4 O at 2.10 to 2.41 Å, where Bi had 4 O at 2.09 to 2.35 Å. At a charge of +1, it has 4 O at 1.96 to 2.02 Å, where Bi had 4 O at 2.09 to 2.35 Å, and lies 0.5 Å off the site. At a charge of 0 the defect has the localised hole. 39% of its orbital is on one Sn, with 32% in all on three O nearby. The Sn's 4 bonds to O, of 2.10 to 2.41 Å, shorten by between 0.07 and 0.19 Å. The Sn moves 0.21 Å relative to those neighbours.", "The following capture's numbers are only for information, and aren't settled, since the carrier is loosely trapped, and in GaN such a one's emission came out 0.8 eV too low. At a charge of 0 the defect can capture an electron from the conduction-band bottom, which frees 1.86 eV. The atoms then move, by 3.6 amu^½ Å in mass-weighted distance, and give 0.81 eV to phonons, so the emission peaks at 1.05 eV. Of that relaxation, 0.28 eV is the correction for the cell's size, mostly for the ions' polarisation beyond it. The motion and its forces are only those within the cell. By the forces that set off that motion, the phonons' mean energy is 45 meV, and so the Huang–Rhys factor is 18. That makes the band 0.45 eV wide at half its height in the cold, and 0.54 eV at 300 K. The two states' parabolas cross 0.34 eV up, which is the classical barrier to capture without light. Any error in HSE06's gap passes into these energies.", "By this method a hole also traps itself in the perfect crystal, by 0.61 eV, so no more than the rest of its depth binds it to the defect.", "These numbers aren't settled, and are only for information. Counted from the valence-band top, the runs put the level (+1/0) at 1.57 eV.", "O₂ is taken as no richer than at 1000 K and 1 bar, and all else is at 0 K. With the Fermi level less than 0.11 eV below the conduction-band bottom its energy is below zero, so it would form until it had pushed the Fermi level back.", "The charge 0 is stable by only 0.12 eV, which is within this method's error, so it may not be stable at all. Only the nearest neighbours are listed, so longer bonds may be left out. In such a compound of Bi, HSE06's gap may be too wide as well as too narrow, and the levels' depths err with it. The edges' error also passes into the formation energies of charged states, and of those with a shallow or localised carrier.", "The remaining notes are on the crystal's structure and ground state.", "Learned potentials relaxed some other structures of this formula and put them higher, and DFT didn't calculate them, so one may still be lower.", "The ground state's band edges weren't searched for again with spin–orbit coupling, so its gap with that may be too wide.", "Without spin–orbit coupling, a wide gap in r²SCAN of an oxide of Bi is typically within about 10% of the measured edge of absorption."]}, "run_times": {"this_property": ["Our DFT code, r²SCAN single point (56 atoms, 12 k-points): 10 s on 16 vCPUs (AMD EPYC).", "Our DFT code, HSE06 single point with band energies (56 atoms, 9 k-points, bands at 1 k-point): 4.9 min on 32 vCPUs (AMD EPYC).", "Our DFT code, r²SCAN single point with band energies (56 atoms, 3×3×3 k-mesh, bands at 4 k-points): 23 s on 16 vCPUs (AMD EPYC).", "Our DFT code, r²SCAN DFPT Γ-point phonons, permittivity and Born charges with their ground state (56 atoms, 12 k-points, further k-points of its own for the field's response): 6.2 min on 16 vCPUs (AMD EPYC).", "pydefect, finite-size charge corrections, 15 runs: 2 to 3 s each on 4 vCPUs, summing to 35 s.", "Its runs, timed or not, include those on the perfect crystal, and any on an element, but not those behind its hull of competing phases."]}}